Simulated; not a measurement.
{"reaction": "[Ni(H₂O)₆]²⁺ + C₆H₁₈N₄ ⇌ [Ni(C₆H₁₈N₄)(H₂O)₂]²⁺ + 4 H₂O", "what": "Binding of C₆H₁₈N₄, to give Ni(II) with 1 × triethylenetetramine, at a net charge of +2", "ligand": {"name": "triethylenetetramine", "as_a_neutral_molecule": "C₆H₁₈N₄", "SMILES_without_its_movable_protons,_and_with_its_donors_numbered": "[NH2:1]CC[NH:2]CC[NH:3]CC[NH2:4]"}, "about": "An equilibrium in water at 25 °C and infinite dilution, of the sort that decides what wet etches, cleans and polishes dissolve and keep in solution. A complex here has one central atom, and is given in its lowest form found, with whatever number of bound waters that has. Ions and ligands are crossed to fill series, so many of these species would really precipitate, polymerise or react further, or form too slowly to be seen, and none of that is considered.", "series": ["Binding of C₆H₁₈N₄, to give M(II) with 1 × triethylenetetramine, at a net charge of +2", "Binding of L, with a charge of 0, to give Ni(II) with 1 × L, at a net charge of +2", "Binding of C₆H₁₈N₄, to give Ni(II) with n × triethylenetetramine, at a net charge of +2"], "method": {"solvent": "There are two models of the water, both inside a continuum. The fuller one gives each solute 12 explicit outer waters, beyond any that are bound to its centre. The other has no outer waters. The continuum has no hydrogen bonds, and hydrates small or highly charged ions too weakly, so without outer waters a reaction that neutralises charge is often too favourable by many powers of ten.", "structures": "The learned potential OrbMol-v2, with a cheap continuum and corrections from DFT, searched the number of bound waters, the donors, the protons' places, the shape and the conformation. The lowest forms were then relaxed in B3LYP-D4 by PySCF, in C-PCM water with SMD's radii, with def2-SVP on H to F, def2-TZVP on heavier atoms (less the main groups' f functions), and diffuse functions on N, chalcogens and halogens. They were ranked by their free energy in ωB97M-V, the main method, less 8 kJ/mol for each bound water, which is our estimate of its gain from outer waters. The lowest was given outer waters, as were any close second and any likely form with one or two more bound waters, which may last only among outer ones. The lowest of those was then taken, by that method and the potential's vibrations, or by DFT's own where those were in doubt. It's used in every method. The model with no outer waters uses the form from which that cluster was begun, which needn't be its own lowest. Except under its clusters, a species is described below as it is with no outer waters.", "outer_waters": "The learned potential searched about 250 arrangements of the outer waters on that form, and B3LYP-D4 relaxed the whole of the likeliest cluster in which the solute keeps its protons and ligands. Its vibrations are from one-sided differences of DFT's forces, less the potential's estimate of their anharmonic error. A solute X has the chemical potential of X(H₂O)₁₂, less that of (H₂O)₁₂ at a twelfth of the liquid's concentration. One minimum so stands for the liquid's many arrangements. Bound waters may come off as it relaxes, which leaves more than 12 outer ones, and those further ones are subtracted at water's own chemical potential. The solute's conformation isn't searched again among the waters, so it may keep an inner hydrogen bond that they would really open. A free ligand, or an ion with only water's ligands, usually has the mean of two or three independent searches. Any CCSD(T) value with outer waters is ωB97M-V's, plus what CCSD(T) changes in the reaction without them, in which each proton is for this counted as H₃O⁺ less H₂O. There is none if a species has another form among the waters.", "free_energies": "All methods share the terms for nuclear motion: a rigid rotor with B3LYP-D4's unscaled harmonic vibrations, from differences of its forces, with Grimme's free-rotor entropy for modes under about 100 cm⁻¹. Small imaginary wavenumbers, which waters' nearly free turns often give, count as real. The terms include the spin's multiplicity and the symmetry number, which for a complex and its clusters is that of its donors on the nearest ideal polyhedron, halved if it's chiral and its ligand isn't. A linear complex has the whole molecule's, if that is larger. Other forms, conformers and orbital degeneracy aren't counted. Solutes are at 1 mol/L, and water is the pure liquid.", "energies": "Final energies are single points by PySCF, in the def2-TZVPD basis with density fitting, in SMD's continuum of water at 25 °C, with SMD18's radii for Br and I and at least 2 Å for each metal. Elements past Kr have def2's scalar-relativistic core potentials, and there is no other relativity, no spin–orbit coupling and no counterpoise correction. The second continuum is C-PCM, with 1.2 times the van der Waals radii (1.32 Å for H, and at least 2.4 Å for metals) and no surface tensions. The values in a vacuum are on the same structures. There most ions with two or more negative charges don't bind their last electrons, which only the basis holds in. Open shells are unrestricted. Several fillings of the centre's open shell were tried where its levels lie close. ", "water": "With outer waters, a water molecule's chemical potential is the step from (H₂O)₁₂ to (H₂O)₁₃, by the means of about 16 searches of each. Without them, it's that of one molecule in the continuum, at 55.34 mol/L.", "properties": "Charges, spins and Wiberg's bond orders are of ωB97M-V's orbitals in SMD, in intrinsic atomic orbitals that are built on the free atoms' Hartree–Fock orbitals. The frontier levels are that calculation's too, where the lowest empty one is often a diffuse state, and the dipole is about the centre of mass.", "tests": "Of 464 species that were searched again with twice the starts, 13 came out over 14 kJ/mol lower with outer waters, which is 2.5 powers of ten in a constant, and 13 as much higher. The largest fall was 25 kJ/mol. Of 925 searches of outer waters on ions that had several, 1 ended over 25 kJ/mol above their middle one, or the lower of two. Such a stray is left out, but wouldn't be noticed in a complex with a ligand, which nearly always has only one. In 189 reactions with no outer waters, ωB97M-V/def2-QZVPPD was 2.9 kJ/mol from the main method on average (4.2% of their free energies' mean size). In 189 reactions with no outer waters, ωB97M-V by Psi4 was 0.9 kJ/mol from the main method on average (1.3% of their free energies' mean size).", "runs": "The runs below include those on rival forms, whose warnings needn't apply to the forms that are used."}, "results": [{"model": "with 12 outer waters", "equation": "[Ni(H₂O)₆]²⁺ + C₆H₁₈N₄ ⇌ [Ni(C₆H₁₈N₄)(H₂O)₂]²⁺ + 4 H₂O", "known_error": "Against 553 binding constants that were measured, or follow from measured constants, ωB97M-V's values with 12 outer waters were 2.5 powers of ten off on average (50% of their mean size), with a mean error of +1.8. The other methods' average misses were: PBE0-D3(BJ) 3.3, r²SCAN-D4 2.9, CCSD(T) 2.5 (on 131). Between like-charged cases that differ only in the ion or the ligand, the 2741 changes were off by 67% of their measured mean size, and 92% of the 1754 of a power of ten or more had the right sign. Within one oxidation state, the 2708 changes were off by 67% of their measured mean size, and 92% of the 1736 of a power of ten or more had the right sign. The check of ωB97M-V, whose marks were 2 powers of ten, 50% and 85%, was missed. For the 80 with a ligand that we class, like this one, as binding by three or more donors, the mean error was +6.2, with a standard deviation of 4.0. For the 78 with this case's charges, the mean error was +2.4, with a standard deviation of 1.8. For the 43 with this ion, the mean error was +3.4, with a standard deviation of 2.5. For the 3 with this ligand, the mean error was +5.8.", "scatter": "Independent searches of one solute's outer waters scatter by about 6 kJ/mol, which here is a standard deviation of about 1.3 in the value.", "log₁₀ K of binding": {"ωB97M-V": 21.0, "PBE0-D3(BJ)": 23.1, "r²SCAN-D4": 20.6}, "agreement": "The 3 methods agree in sign, and span 2.5, or 12% of ωB97M-V's value. They share the structures and the model of the water, whose errors aren't in that spread."}, {"model": "with no outer waters", "equation": "[Ni(H₂O)₆]²⁺ + C₆H₁₈N₄ ⇌ [Ni(C₆H₁₈N₄)(H₂O)₂]²⁺ + 4 H₂O", "known_error": "Against 553 binding constants that were measured, or follow from measured constants, ωB97M-V's values with no outer waters were 9.3 powers of ten off on average (185% of their mean size), with a mean error of +9.3. The other methods' average misses were: PBE0-D3(BJ) 10.0, r²SCAN-D4 10.1, LC-ωPBE-D3(BJ) 10.4, CCSD(T) 9.1 (on 188). Between like-charged cases that differ only in the ion or the ligand, the 2741 changes were off by 121% of their measured mean size, and 93% of the 1754 of a power of ten or more had the right sign. Within one oxidation state, the 2708 changes were off by 120% of their measured mean size, and 93% of the 1736 of a power of ten or more had the right sign. The check of ωB97M-V, whose marks were 2 powers of ten, 50% and 85%, was missed. For the 80 with a ligand that we class, like this one, as binding by three or more donors, the mean error was +16.8, with a standard deviation of 9.9. For the 78 with this case's charges, the mean error was +4.3, with a standard deviation of 3.5. For the 43 with this ion, the mean error was +9.3, with a standard deviation of 5.4. For the 3 with this ligand, the mean error was +14.2.", "log₁₀ K of binding": {"ωB97M-V": 27.6, "PBE0-D3(BJ)": 29.6, "r²SCAN-D4": 27.8, "LC-ωPBE-D3(BJ)": 33.5}, "agreement": "The 4 methods agree in sign, and span 5.9, or 21% of ωB97M-V's value. They share the structures and the model of the water, whose errors aren't in that spread.", "in_another_continuum": {"ωB97M-V in C-PCM": 32.8}}], "free_energy's_parts_kJ_per_mol": {"ωB97M-V energy in a vacuum": -198.2, "ωB97M-V SMD solvation": 89.1, "B3LYP-D4 nuclear motion, with spin and symmetry": -48.2, "total with no outer waters": -157.4, "ωB97M-V change to the model with outer waters": 37.4, "total with 12 outer waters": -119.9}, "species": [{"species": "[Ni(H₂O)₆]²⁺", "spin": "triplet", "spins_tried": ["triplet"], "ωB97M-V_⟨S²⟩": 2.003, "coordination_number": 6, "shape": "octahedral", "bonds_to_the_centre": [{"donor": "H₂O", "B3LYP-D4_lengths_Å": [2.083, 2.084, 2.085, 2.086, 2.086, 2.088], "ωB97M-V_bond_orders": [0.17, 0.17, 0.17, 0.17, 0.17, 0.16]}], "ωB97M-V_charges_e": {"Ni": 1.42, "H₂O, on average": 0.1}, "ωB97M-V_spin_on_the_centre": 1.78, "most_positive_proton": {"on": "O", "ωB97M-V_charge_e": 0.436, "B3LYP-D4_bond_length_Å": 0.972}, "ωB97M-V_levels_eV": {"highest filled": -11.33, "lowest empty": 0.349}, "ωB97M-V_dipole_D": 3.65, "ωB97M-V_SMD_solvation_energy_kJ_per_mol": -916.6, "B3LYP-D4_zero_point_energy_kJ_per_mol": 390.5, "B3LYP-D4_symmetric_stretch_of_the_bonds_to_the_centre_cm⁻¹": 361, "symmetry_number": 24, "searched": {"relaxations by the learned potential": 264, "constitutions ranked by DFT": 7, "forms that DFT began to relax": 5}, "its_clusters_with_outer_waters": [{"hydrogen_bonds_given_to_the_outer_waters": 12, "hydrogen_bonds_taken_from_them": 6, "ωB97M-V_charge_on_them_e": 0.51, "B3LYP-D4_bonds_to_the_centre_Å": {"H₂O": [2.1, 2.103, 2.104, 2.112, 2.113, 2.114]}, "ωB97M-V_chemical_potential_less_that_with_no_outer_waters_kJ_per_mol": -19.2}, {"hydrogen_bonds_given_to_the_outer_waters": 12, "hydrogen_bonds_taken_from_them": 5, "ωB97M-V_charge_on_them_e": 0.55, "B3LYP-D4_bonds_to_the_centre_Å": {"H₂O": [2.098, 2.099, 2.101, 2.102, 2.119, 2.124]}, "ωB97M-V_chemical_potential_less_that_with_no_outer_waters_kJ_per_mol": -19.9}, {"hydrogen_bonds_given_to_the_outer_waters": 12, "hydrogen_bonds_taken_from_them": 5, "ωB97M-V_charge_on_them_e": 0.56, "B3LYP-D4_bonds_to_the_centre_Å": {"H₂O": [2.079, 2.094, 2.108, 2.108, 2.121, 2.14]}, "ωB97M-V_chemical_potential_less_that_with_no_outer_waters_kJ_per_mol": -19.3}]}, {"species": "C₆H₁₈N₄", "spin": "singlet", "most_positive_proton": {"on": "N", "ωB97M-V_charge_e": 0.29, "B3LYP-D4_bond_length_Å": 1.02}, "ωB97M-V_most_negative_donor's_charge_e": -0.72, "ωB97M-V_levels_eV": {"highest filled": -8.602, "lowest empty": 1.376}, "ωB97M-V_dipole_D": 4.63, "ωB97M-V_SMD_solvation_energy_kJ_per_mol": -67.5, "B3LYP-D4_zero_point_energy_kJ_per_mol": 678.5, "symmetry_number": 1, "searched": {"relaxations by the learned potential": 220, "constitutions ranked by DFT": 1, "forms that DFT began to relax": 5}, "its_clusters_with_outer_waters": [{"hydrogen_bonds_given_to_the_outer_waters": 1, "hydrogen_bonds_taken_from_them": 4, "ωB97M-V_charge_on_them_e": -0.45, "ωB97M-V_chemical_potential_less_that_with_no_outer_waters_kJ_per_mol": 5.8}, {"hydrogen_bonds_given_to_the_outer_waters": 3, "hydrogen_bonds_taken_from_them": 4, "ωB97M-V_charge_on_them_e": -0.43, "ωB97M-V_chemical_potential_less_that_with_no_outer_waters_kJ_per_mol": 3.6}, {"hydrogen_bonds_given_to_the_outer_waters": 0, "hydrogen_bonds_taken_from_them": 4, "ωB97M-V_charge_on_them_e": -0.45, "ωB97M-V_chemical_potential_less_that_with_no_outer_waters_kJ_per_mol": 2.7}]}, {"species": "[Ni(C₆H₁₈N₄)(H₂O)₂]²⁺", "spin": "triplet", "spins_tried": ["triplet", "singlet"], "ωB97M-V_⟨S²⟩": 2.004, "coordination_number": 6, "shape": "octahedral", "opposite_each_other": ["H₂O and amine N (like atom 2) of C₆H₁₈N₄", "H₂O and amine N (like atom 2) of C₆H₁₈N₄", "amine N (like atom 1) of C₆H₁₈N₄ and amine N (like atom 1) of C₆H₁₈N₄"], "bonds_to_the_centre": [{"donor": "amine N (like atom 1) of C₆H₁₈N₄", "B3LYP-D4_lengths_Å": [2.11, 2.112], "ωB97M-V_bond_orders": [0.21, 0.21]}, {"donor": "amine N (like atom 2) of C₆H₁₈N₄", "B3LYP-D4_lengths_Å": [2.113, 2.114], "ωB97M-V_bond_orders": [0.21, 0.22]}, {"donor": "H₂O", "B3LYP-D4_lengths_Å": [2.176, 2.177], "ωB97M-V_bond_orders": [0.13, 0.13]}], "ωB97M-V_charges_e": {"Ni": 1.3, "C₆H₁₈N₄": 0.54, "H₂O, on average": 0.08}, "ωB97M-V_spin_on_the_centre": 1.7, "most_positive_proton": {"on": "O", "ωB97M-V_charge_e": 0.429, "B3LYP-D4_bond_length_Å": 0.971}, "ωB97M-V_levels_eV": {"highest filled": -9.063, "lowest empty": 0.647}, "ωB97M-V_dipole_D": 4.17, "ωB97M-V_SMD_solvation_energy_kJ_per_mol": -771.9, "B3LYP-D4_zero_point_energy_kJ_per_mol": 831.7, "symmetry_number": 1.0, "searched": {"relaxations by the learned potential": 792, "constitutions ranked by DFT": 64, "forms that DFT began to relax": 20}, "other_forms": [{"form": "[Ni(C₆H₁₈N₄)(H₂O)]²⁺", "spin": "triplet", "shape": "square pyramidal", "donors": {"amine N (like atom 1) of C₆H₁₈N₄": 2, "amine N (like atom 2) of C₆H₁₈N₄": 2, "H₂O": 1}, "free_energy_above_it_with_no_outer_waters_kJ_per_mol": {"ωB97M-V": 11.0, "PBE0-D3(BJ)": 4.7, "r²SCAN-D4": 8.1, "LC-ωPBE-D3(BJ)": 2.4}}, {"form": "[Ni(C₆H₁₈N₄)]²⁺", "spin": "singlet", "shape": "square planar", "donors": {"amine N (like atom 1) of C₆H₁₈N₄": 2, "amine N (like atom 2) of C₆H₁₈N₄": 2}, "free_energy_above_it_with_no_outer_waters_kJ_per_mol": {"ωB97M-V": 29.9, "PBE0-D3(BJ)": 22.3, "r²SCAN-D4": 9.5, "LC-ωPBE-D3(BJ)": -4.5}}], "B3LYP-D4_harmonic_wavenumbers_cm⁻¹": "52i 59 82 104 115 130 145 151 177 193 205 233 234 261 272 283 289 334 336 410 428 441 445 450 476 501 531 555 578 587 619 672 780 806 860 874 893 900 943 957 994 999 1006 1027 1052 1065 1078 1084 1110 1120 1157 1192 1226 1273 1285 1297 1314 1323 1328 1354 1354 1394 1398 1407 1420 1451 1455 1459 1463 1467 1476 1483 1487 1578 1587 1590 1602 3037 3039 3041 3048 3063 3064 3098 3103 3121 3131 3136 3143 3484 3486 3530 3532 3557 3558 3752 3754 3828 3828", "B3LYP-D4_atoms_Å": "Ni 0.000 0.000 0.000; N -1.515 0.337 1.429; C -0.905 0.830 2.682; C 0.324 1.673 2.358; N 1.226 0.979 1.415; C 2.141 -0.028 1.999; C 1.514 -1.425 2.066; N 0.782 -1.780 0.830; C 1.570 -2.438 -0.235; C 2.366 -1.424 -1.049; N 1.479 -0.320 -1.473; H -2.101 -0.478 1.616; H -2.134 1.049 1.035; H -1.614 1.430 3.274; H -0.630 -0.040 3.292; H 0.008 2.608 1.871; H 0.853 1.939 3.290; H 1.795 1.685 0.947; H 2.457 0.271 3.012; H 3.040 -0.048 1.371; H 0.795 -1.477 2.892; H 2.307 -2.162 2.278; H 0.016 -2.404 1.085; H 2.249 -3.199 0.186; H 0.853 -2.954 -0.892; H 2.830 -1.930 -1.911; H 3.179 -0.997 -0.448; H 2.025 0.518 -1.681; H 1.000 -0.566 -2.343; O -1.424 -0.989 -1.315; O -0.601 1.865 -0.948; H -2.263 -1.235 -0.894; H -1.094 -1.813 -1.710; H -1.055 1.700 -1.790; H 0.154 2.430 -1.180", "forms_compared_with_outer_waters": {"about": "Each is from its own search, and as DFT left it. Their free energies are by ωB97M-V and the learned potential's vibrations, and are unsure by about 10 kJ/mol. ", "forms": [{"form": "[Ni(C₆H₁₈N₄)(H₂O)₂]²⁺", "spin": "triplet", "shape": "octahedral", "donors": {"amine N (like atom 1) of C₆H₁₈N₄": 2, "amine N (like atom 2) of C₆H₁₈N₄": 2, "H₂O": 2}, "free_energy_kJ_per_mol": 0}, {"form": "[Ni(C₆H₁₈N₄)]²⁺", "spin": "singlet", "shape": "square planar", "donors": {"amine N (like atom 1) of C₆H₁₈N₄": 2, "amine N (like atom 2) of C₆H₁₈N₄": 2}, "free_energy_kJ_per_mol": 63}]}, "its_clusters_with_outer_waters": [{"hydrogen_bonds_given_to_the_outer_waters": 6, "hydrogen_bonds_taken_from_them": 2, "ωB97M-V_charge_on_them_e": 0.24, "B3LYP-D4_bonds_to_the_centre_Å": {"amine N (like atom 1) of C₆H₁₈N₄": [2.111, 2.115], "amine N (like atom 2) of C₆H₁₈N₄": [2.113, 2.124], "H₂O": [2.151, 2.167]}, "ωB97M-V_chemical_potential_less_that_with_no_outer_waters_kJ_per_mol": -14.1}], "the_first_cluster's_B3LYP-D4_atoms_Å": "Ni 0.000 0.000 0.000; N -1.525 0.525 1.362; C -0.917 1.245 2.500; C 0.260 2.087 2.013; N 1.184 1.303 1.168; C 2.194 0.484 1.865; C 1.654 -0.892 2.275; N 0.830 -1.526 1.223; C 1.538 -2.437 0.306; C 2.361 -1.658 -0.715; N 1.526 -0.608 -1.332; H -2.050 -0.285 1.691; H -2.197 1.123 0.880; H -1.645 1.897 3.008; H -0.583 0.501 3.234; H -0.119 2.913 1.392; H 0.786 2.529 2.876; H 1.669 1.944 0.541; H 2.573 1.001 2.764; H 3.041 0.368 1.176; H 1.022 -0.794 3.166; H 2.503 -1.539 2.553; H 0.086 -2.046 1.696; H 2.192 -3.135 0.859; H 0.772 -3.033 -0.213; H 2.766 -2.352 -1.469; H 3.219 -1.178 -0.227; H 2.106 0.164 -1.662; H 1.051 -0.980 -2.155; O -1.398 -1.260 -1.041; O -0.523 1.659 -1.292; H -2.214 -0.731 -1.249; H -1.053 -1.607 -1.897; H -0.772 1.407 -2.216; H 0.316 2.173 -1.404; O -4.584 -0.992 -3.638; H -5.278 -0.452 -4.046; H -4.339 -0.519 -2.802; O -0.304 -2.139 -3.424; H -0.347 -3.106 -3.466; H -1.008 -1.813 -4.042; O -1.115 1.299 -3.922; H -1.640 2.053 -4.230; H -1.528 0.499 -4.334; O -3.702 0.122 -1.333; H -3.546 1.083 -1.171; H -4.148 -0.232 -0.525; O -4.775 -1.163 0.838; H -4.691 -0.705 1.688; H -4.075 -1.860 0.850; O -2.688 -2.955 0.639; H -2.866 -3.822 0.245; H -2.152 -2.451 -0.025; O 2.097 -1.259 -4.620; H 1.273 -1.630 -4.230; H 2.812 -1.641 -4.089; O 1.935 2.719 -1.757; H 2.047 3.668 -1.912; H 1.955 2.301 -2.656; O -2.225 -0.972 -4.918; H -2.324 -1.091 -5.874; H -3.141 -1.010 -4.526; O 1.658 1.484 -4.186; H 1.922 0.543 -4.300; H 0.675 1.449 -4.168; O -2.995 2.772 -0.939; H -2.038 2.531 -0.968; H -3.143 3.134 -0.053; O -1.380 -2.657 3.028; H -1.170 -3.516 3.421; H -1.883 -2.868 2.207"}], "run_times": ["a search by a learned potential (OrbMol-v2, with a cheap continuum), with single points by B3LYP-D4 in C-PCM water in PySCF, 2 runs (3 to 19 atoms): 18 to 114 s each on 8 vCPUs (AMD EPYC, Intel Xeon).", "relaxation of the likeliest forms by B3LYP-D4 in C-PCM water, in PySCF, 2 runs (19 to 28 atoms): 279 to 481 s each on 8 vCPUs (AMD EPYC).", "a search by a learned potential (OrbMol-v2, with a cheap continuum), with single points and forces by B3LYP-D4 in C-PCM water in PySCF (19 atoms): 189 s on 8 vCPUs (AMD EPYC).", "relaxation of the likeliest forms by B3LYP-D4 in C-PCM water, in PySCF (3 atoms): 17 s on 4 vCPUs (AMD EPYC).", "vibrations by B3LYP-D4 in C-PCM water, in PySCF (3 atoms): 5 s on 4 vCPUs (AMD EPYC).", "def2-TZVPD single points in PySCF, in four functionals in SMD water, and in ωB97M-V also in C-PCM and a vacuum, 12 runs (3 to 29 atoms): 11 to 1,376 s each on 4 vCPUs (AMD EPYC, Intel Xeon).", "vibrations by B3LYP-D4 in C-PCM water, in PySCF, 3 runs (19 to 29 atoms): 258 to 734 s each on 16 vCPUs (AMD EPYC).", "a search of outer waters by a learned potential (OrbMol-v2, with a cheap continuum), 8 runs (55 to 71 atoms): 633 to 1,874 s each on 32 vCPUs (AMD EPYC, Intel Xeon).", "relaxation with outer waters by B3LYP-D4 in C-PCM water, in PySCF, 7 runs (55 to 65 atoms): 841 to 1,472 s each on 16 vCPUs (AMD EPYC, Intel Xeon).", "def2-TZVPD single points in PySCF, in three functionals in SMD water, 3 runs (55 atoms): 1,381 to 1,486 s each on 16 vCPUs (AMD EPYC, Intel Xeon).", "vibrations with outer waters by B3LYP-D4 in C-PCM water, in PySCF, 25 runs (55 to 71 atoms): 1,627 to 3,476 s each on 32 vCPUs (AMD EPYC, Intel Xeon).", "a search by a learned potential (OrbMol-v2, with a cheap continuum), with single points by B3LYP-D4 in C-PCM water in PySCF, 2 runs (28 to 44 atoms): 224 to 936 s each on 16 vCPUs (AMD EPYC).", "def2-TZVPD single points in PySCF, in three functionals in SMD water, 5 runs (64 to 71 atoms): 845 to 2,353 s each on 32 vCPUs (AMD EPYC, Intel Xeon).", "relaxation of the likeliest forms by B3LYP-D4 in C-PCM water, in PySCF, 3 runs (35 to 38 atoms): 716 to 1,475 s each on 16 vCPUs (AMD EPYC, Intel Xeon).", "a search by a learned potential (OrbMol-v2, with a cheap continuum), with single points and forces by B3LYP-D4 in C-PCM water in PySCF, 2 runs (44 atoms): 1,481 to 2,775 s each on 16 vCPUs (AMD EPYC).", "def2-TZVPD single points in PySCF, in four functionals in SMD water, and in ωB97M-V also in C-PCM and a vacuum, 7 runs (32 to 38 atoms): 855 to 2,024 s each on 8 vCPUs (AMD EPYC, Intel Xeon).", "vibrations by B3LYP-D4 in C-PCM water, in PySCF, 2 runs (32 to 35 atoms): 1,146 to 1,235 s each on 32 vCPUs (AMD EPYC).", "relaxation with outer waters by B3LYP-D4 in C-PCM water, in PySCF (71 atoms): 2,549 s on 32 vCPUs (AMD EPYC)."]}